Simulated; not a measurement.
{"series": "Cr on Ga's site in GaAs, at each charge, as a scatterer of heat", "what_changes": "the charge", "about": "These values are gathered from the members' own records, and the series may have further members that aren't given here. A pair of members is compared in the methods that have both. The methods disagree on it if two put it in opposite orders, each by more than any stated margin, and it's otherwise too close to tell if one is within that margin. Signs are counted likewise. A percentage is null where the mean size is within the margin. Agreement between methods doesn't show that they're right.", "quantities": [{"quantity": "the thermal resistivity that 1e20 defects per cm³ add at 300 K, in m K/kW", "methods_and_checks": ["Each value is from VASP's force constants in that method, our T-matrix for one defect, and phono3py's Boltzmann equation, with our own sum over the three lowest branches. HSE06 and PBEsol take part of their force constants from r²SCAN, so the three aren't independent. Scattering by free carriers is left out, and for dopants that give them the measured added resistivity is typically four times r²SCAN's. For other impurities r²SCAN's is typically off by a factor of 1.6, either way. Both missed our pass mark of 1.5. Defects nearly always lower the conductivity, so the tally of signs says little here."], "members": [{"member": "a charge of 0", "note": "It's rough in r²SCAN and PBEsol, for a reason that its own record gives.", "r²SCAN": 32.4, "PBEsol": 35.7}, {"member": "a charge of −1", "note": "It's rough in r²SCAN and HSE06, for a reason that its own record gives.", "r²SCAN": 35.7, "HSE06": 30.1}]}, {"quantity": "the fall in the conductivity, as a mean over directions, at 300 K with 1e20 defects per cm³, in per cent", "methods_and_checks": ["Each value is from VASP's force constants in that method, our T-matrix for one defect, and phono3py's Boltzmann equation, with our own sum over the three lowest branches. HSE06 and PBEsol take part of their force constants from r²SCAN, so the three aren't independent. Scattering by free carriers is left out, and for dopants that give them the measured added resistivity is typically four times r²SCAN's. For other impurities r²SCAN's is typically off by a factor of 1.6, either way. Both missed our pass mark of 1.5. Defects nearly always lower the conductivity, so the tally of signs says little here."], "members": [{"member": "a charge of 0", "note": "It's rough in r²SCAN and PBEsol, for a reason that its own record gives.", "r²SCAN": 58.3, "PBEsol": 56.9}, {"member": "a charge of −1", "note": "It's rough in r²SCAN and HSE06, for a reason that its own record gives.", "r²SCAN": 60.7, "HSE06": 58.6}]}, {"quantity": "the guest's mean stiffness against being moved alone, as a change in per cent from that of the atom that it replaces", "methods_and_checks": ["Each value is from VASP's force constants in that method, our T-matrix for one defect, and phono3py's Boltzmann equation, with our own sum over the three lowest branches. HSE06 and PBEsol take part of their force constants from r²SCAN, so the three aren't independent. Scattering by free carriers is left out, and for dopants that give them the measured added resistivity is typically four times r²SCAN's. For other impurities r²SCAN's is typically off by a factor of 1.6, either way. Both missed our pass mark of 1.5."], "members": [{"member": "a charge of 0", "note": "It's rough in r²SCAN and PBEsol, for a reason that its own record gives.", "r²SCAN": 4.0, "PBEsol": 13.0}, {"member": "a charge of −1", "note": "It's rough in r²SCAN and HSE06, for a reason that its own record gives.", "r²SCAN": -6.0, "HSE06": -11.0}]}]}